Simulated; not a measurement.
{"formula": "YNiAl2", "space_group": "Pnma", "property": "plasma frequency and Fermi velocity", "method": {"name": "r²SCAN", "program": "The DFT code and BoltzTraP2 26.3.1", "known_error": "In our tests on 28 metals, its plasma frequencies missed the measured ones by 13% in the median and were mostly too high, most of all in the magnets Fe and FeSn, at 1.7 and 2.6 times the measured."}, "notes": ["BoltzTraP2 interpolated the bands from 1190 irreducible k-points. The sums over the Fermi surface are at 300 K, without spin–orbit coupling. The plasma frequency is Drude's, unscreened. All electrons are taken to have one mean free path λ, which isn't calculated. Correlations that make electrons heavier are left out."], "structure": {"cell": {"a": 15.036, "b": 6.813, "c": 5.512}, "sites": [["Y", "4c", 0.1046, 0.25, 0.2257], ["Y", "4c", 0.3619, 0.25, 0.5221], ["Ni", "4c", 0.183, 0.25, 0.7573], ["Ni", "4c", 0.4284, 0.25, 0.0076], ["Al", "8d", 0.0425, 0.0578, 0.7122], ["Al", "8d", 0.2109, 0.5551, 0.5247]], "relaxed_in": "r²SCAN", "starting_structure": "a calculated one from the Alexandria database"}, "values": {"plasma_frequency_eV": 2.63, "rms_fermi_velocity_1e5_m_per_s": 3.66, "resistivity_times_mean_free_path_1e-16_ohm_m2": 27.4, "lowest_plasma_frequency_eV": 1.98, "highest_plasma_frequency_eV": 3.44, "resistivity_times_mean_free_path_along_best_axis_1e-16_ohm_m2": 16.7, "resistivity_times_mean_free_path_along_worst_axis_1e-16_ohm_m2": 43.7}, "ground_state": {"method": "r²SCAN", "program": "dft", "energy_above_hull_meV_per_atom": 29, "magnetic_order": "none"}, "notes_on_the_results": {"notes": ["The plasma frequency is 3.44 eV along c, 2.25 along a and 1.98 along b, with a root mean square of 2.63. On their own k-mesh, these sums have 0.35 states per eV and atom at the Fermi level.", "The resistivity times λ is 16.7 × 10⁻¹⁶ Ω m² along c, 37.6 along a and 43.7 along b, with a harmonic mean of 27.4.", "The remaining notes are on the crystal's structure and ground state.", "The crystal lies 29 meV per atom above another structure of this formula, one from the Materials Project in space group Cmcm."]}, "run_times": {"this_property": ["r²SCAN single point with band energies, 10 runs (32 atoms, 80 k-points): from 29 s (bands at 36 k-points) to 3.2 min (bands at 595 k-points) on 16 vCPUs, summing to 16 min.", "BoltzTraP2, band interpolation and Boltzmann transport, 5 runs (32 atoms, 10 bands): from 3 s (36 irreducible k-points) to 11 s (1,190 irreducible k-points) on 4 vCPUs (Intel Xeon), summing to 23 s.", "Together these used 4.2 vCPU-hours."]}}